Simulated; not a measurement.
{"material": "amorphous SiO₂/largely crystalline HfO₂ with an oxide layer of 75% Sc and 25% Ti", "family": "dipole layers between amorphous silica and largely crystalline hafnia", "design": {"dopant": "Ti", "codopant": "Sc", "share": 75}, "added_cations_1e14_per_cm2": {"Sc": 5.44, "Ti": 1.81}, "method": "Learned potentials made this structure. NEP89 quenched the two films, and PET-MAD relaxed them, and then, with every mass set to 25 u, melted the middle of the stack at 5000 K, held it at 3200 K for 4.5 ps, cooled it to 1400 K in 9 ps and then to 100 K, and relaxed it. r²SCAN at 500 eV (PAW, Γ point, dipole correction) then relaxed it for up to 12 steps, towards 0.12 eV/Å. Atoms tagged 0 stayed where the potentials put them, and those tagged 2 moved as one body. The undoped stacks' and crystalline oxides' values were calculated beforehand in the DFT code, with the same PAW files. A threshold shift is the vacuum step of a blank, which is the same stack with a layer of HfO₂, less this stack's.", "check_against_measurements": "This method missed its check: for six elements, differences between mean shifts were 0.32 V off, where 0.25 was allowed and predicting no change gives 0.44. That supports a large change's direction, and not its size. The other quantities are unchecked. Measured with Sc alone, in other stacks: −0.05 V for a whole film of its oxide, with fixed charge taken out (Adachi et al., ECS Transactions 11(4), 157, 2007). Measured with Ti alone, in other stacks: about +0.25 V for 1 nm of its oxide (Maeng et al., Applied Physics Letters 96, 082905, 2010).", "limits": "There is no silicon channel, gate metal or fixed charge, and the layer was put at the interface by hand. The potentials have no explicit long-range electrostatics. PET-MAD's energies favour large dipoles more than r²SCAN's do, so it probably exaggerates differences between layers. The slab's free faces can set its gap. The melt's height is fixed by an assumed volume for each oxide, which the added thickness mostly repeats.", "note": "This is one small glass. Its step scatters from glass to glass by 0.6 to 1.2 V, depending on the layer, so only the mean of many is a prediction. A state's shares are as the DFT code divides it among the atoms, and another division would give other shares.", "zero_of_the_shifts": "The blank only adds HfO₂ to HfO₂, which should shift nothing, yet its vacuum step lies 0.26 ± 0.05 V from that of the stack with no layer, for an unknown cause. So the zero of these shifts is unsure by about that much, and those from the blank were mostly more negative than the measured ones. This layer's mean shift is negative from the blank and positive from the stack with no layer, so the calculation doesn't show which way it moves a threshold.", "threshold_shift_of_all_cells_V": {"mean": -0.134, "standard_error": 0.06, "cells": 128, "mean_from_the_stack_with_no_layer": 0.131}, "r2SCAN": {"vacuum_step_hafnia_less_silica_eV": -1.018, "slab_gap_eV": 3.262, "highest_filled_state_shares": {"Si": 0.0, "O": 0.95, "Hf": 0.05, "Sc": 0.0, "Ti": 0.0}, "lowest_empty_state_shares": {"Si": 0.0, "O": 0.2, "Hf": 0.02, "Sc": 0.02, "Ti": 0.76}, "threshold_shift_V": -0.583, "largest_force_left_eV_per_angstrom": 0.101, "dopants": {"Sc": {"effective_coordination_number": 4.46, "oxygen_bond_angstrom": 2.049, "share_of_its_oxygens_on_Si": 0.23, "share_of_its_oxygens_on_Hf": 0.77}, "Ti": {"effective_coordination_number": 5.02, "oxygen_bond_angstrom": 1.915, "share_of_its_oxygens_on_Si": 0.2, "share_of_its_oxygens_on_Hf": 0.8}}, "Si_O_Si_bridges": 44, "oxygens_on_one_Si": 8, "O_O_bonds": 0}, "structure_from_the_learned_potentials": {"cell_angstrom": [10.5, 10.5, 29.0], "elements": "Si Si Si Si O Si O O O O O O O O Si O Si O O O O Si Si O Si O Si Si O Si O Si O O Si O O Si Si O Si O O O Si O Si O O O O O O O O Si O O O Si O O O O O O Si O O O Si O O O O Hf Hf Hf O O Hf O Hf O Hf O O Hf O O Hf Hf O O Hf Hf O O Hf Hf O O O O Hf O O Hf O Hf O O Hf O O O O O O O Hf O O O O Hf Hf O O O O O Hf Hf O O O O O O O O Hf Hf O Sc O O O O O O Sc O O Sc O O Sc O O Sc Sc Ti Ti", "tags": "101101010100101010011001100100000010100100011100110111110010110101011110122222222111122111122121111111221112212121212212111211212211122212122222111111111111111111111", "positions_angstrom": [[5.675, 10.054, 12.918], [0.029, 0.477, 6.382], [4.318, 1.265, 11.205], [1.96, 2.315, 10.046], [0.359, 4.674, 5.742], [9.472, 2.547, 11.114], [9.82, 3.483, 7.765], [9.075, 1.134, 11.822], [0.684, 6.24, 7.952], [6.869, 10.202, 11.859], [0.181, 1.954, 5.73], [3.672, 9.9, 8.034], [0.121, 7.554, 10.11], [10.15, 7.222, 5.754], [4.363, 3.834, 9.682], [7.643, 7.976, 5.831], [10.351, 6.149, 9.358], [6.54, 6.491, 7.63], [8.519, 3.264, 5.462], [4.623, 10.427, 10.327], [1.242, 8.826, 12.188], [5.299, 6.483, 8.641], [2.772, 0.63, 7.432], [3.245, 4.568, 14.991], [8.422, 10.169, 11.566], [7.267, 3.893, 7.684], [9.726, 9.904, 8.903], [2.364, 5.581, 13.992], [4.418, 3.445, 8.133], [9.18, 8.419, 6.258], [9.658, 9.838, 5.582], [4.358, 3.107, 6.563], [4.987, 6.878, 5.551], [2.139, 1.494, 8.66], [10.301, 5.079, 12.159], [1.559, 10.446, 6.59], [4.863, 8.715, 12.737], [0.732, 6.16, 6.322], [6.57, 6.749, 6.041], [5.165, 7.971, 9.336], [3.713, 6.039, 6.214], [9.44, 8.628, 7.877], [3.912, 6.239, 7.818], [5.01, 2.627, 10.591], [4.048, 9.183, 9.45], [3.307, 6.142, 12.836], [8.556, 4.02, 8.639], [9.779, 0.637, 7.826], [4.815, 0.941, 12.72], [1.849, 6.856, 14.955], [2.232, 6.563, 5.821], [0.413, 2.393, 10.409], [5.183, 5.287, 9.813], [9.765, 7.586, 14.604], [8.435, 3.08, 9.964], [8.724, 7.55, 13.33], [7.074, 5.351, 5.391], [8.817, 5.601, 8.962], [9.535, 3.653, 12.292], [9.993, 3.36, 6.153], [0.29, 5.156, 10.595], [2.715, 1.486, 11.228], [3.708, 4.437, 5.866], [0.611, 9.941, 9.748], [3.584, 1.677, 6.474], [1.012, 5.05, 13.231], [7.146, 3.866, 6.059], [2.752, 3.765, 10.002], [2.734, 8.462, 10.064], [8.533, 9.883, 9.978], [1.216, 8.673, 10.597], [5.812, 2.971, 5.829], [6.422, 3.508, 18.842], [0.695, 6.648, 23.556], [7.698, 6.648, 23.549], [4.198, 0.029, 22.079], [5.947, 2.694, 23.179], [7.697, 0.031, 22.08], [5.947, 4.164, 21.786], [9.449, 6.693, 21.594], [9.446, 2.693, 23.186], [4.194, 0.372, 19.993], [7.394, 3.281, 17.068], [3.861, 2.473, 18.603], [1.844, 0.745, 16.017], [5.948, 6.692, 21.593], [9.448, 4.164, 21.795], [5.906, 5.808, 18.804], [3.623, 1.562, 15.756], [7.912, 9.26, 16.431], [2.41, 6.384, 19.399], [7.698, 5.279, 22.076], [7.693, 3.841, 23.606], [6.378, 7.578, 17.83], [0.698, 5.281, 22.082], [0.382, 4.117, 17.959], [4.265, 5.625, 19.948], [4.863, 9.438, 16.352], [5.528, 0.902, 15.882], [2.388, 1.306, 19.451], [0.182, 0.207, 14.937], [7.826, 5.729, 19.794], [2.444, 1.445, 21.596], [2.446, 9.417, 21.795], [0.398, 9.173, 18.495], [0.655, 0.127, 19.998], [0.825, 7.707, 19.705], [0.695, 0.031, 22.082], [5.949, 1.441, 21.596], [6.327, 8.254, 15.732], [2.443, 6.695, 21.598], [0.312, 4.854, 15.948], [4.197, 5.28, 22.078], [0.503, 5.272, 19.891], [4.199, 6.646, 23.552], [2.267, 4.896, 17.98], [9.446, 9.416, 21.79], [4.198, 3.839, 23.604], [6.203, 0.784, 17.776], [5.948, 9.413, 21.789], [5.712, 1.663, 19.495], [0.845, 2.617, 19.375], [9.513, 0.196, 17.872], [0.696, 1.399, 23.557], [7.593, 1.731, 15.748], [3.423, 3.544, 16.881], [2.447, 2.693, 23.182], [6.313, 10.155, 14.434], [7.696, 9.09, 23.607], [0.694, 9.091, 23.607], [9.002, 8.34, 19.06], [4.788, 5.148, 17.299], [5.522, 4.978, 15.221], [2.446, 7.944, 23.183], [4.198, 9.088, 23.606], [0.697, 3.841, 23.609], [1.518, 2.648, 16.798], [7.697, 1.398, 23.556], [9.129, 2.995, 18.039], [4.196, 1.397, 23.551], [2.447, 4.166, 21.793], [9.446, 1.444, 21.6], [5.947, 7.942, 23.179], [9.446, 7.942, 23.18], [2.52, 9.566, 15.072], [8.963, 0.337, 15.93], [0.759, 8.206, 16.777], [9.847, 6.066, 17.791], [7.311, 5.024, 16.213], [3.124, 7.653, 18.145], [5.461, 3.051, 16.065], [9.023, 8.988, 12.552], [3.217, 8.059, 16.244], [1.99, 0.014, 17.853], [7.222, 7.522, 13.914], [9.588, 1.516, 19.488], [4.852, 6.946, 15.167], [7.582, 0.475, 19.892], [0.954, 8.879, 14.09], [5.921, 5.06, 13.371], [9.215, 6.279, 12.445], [7.495, 9.444, 18.414], [5.116, 6.763, 12.807], [0.058, 6.574, 16.049], [9.494, 6.598, 19.585]]}, "structure_after_r2SCAN": {"cell_angstrom": [10.5, 10.5, 29.0], "elements": "Si Si Si Si O Si O O O O O O O O Si O Si O O O O Si Si O Si O Si Si O Si O Si O O Si O O Si Si O Si O O O Si O Si O O O O O O O O Si O O O Si O O O O O O Si O O O Si O O O O Hf Hf Hf O O Hf O Hf O Hf O O Hf O O Hf Hf O O Hf Hf O O Hf Hf O O O O Hf O O Hf O Hf O O Hf O O O O O O O Hf O O O O Hf Hf O O O O O Hf Hf O O O O O O O O Hf Hf O Sc O O O O O O Sc O O Sc O O Sc O O Sc Sc Ti Ti", "tags": "101101010100101010011001100100000010100100011100110111110010110101011110122222222111122111122121111111221112212121212212111211212211122212122222111111111111111111111", "positions_angstrom": [[5.671, 10.124, 12.796], [0.029, 0.477, 6.382], [4.249, 1.311, 11.202], [1.93, 2.345, 10.023], [0.359, 4.674, 5.742], [9.46, 2.572, 11.095], [9.82, 3.483, 7.765], [9.087, 1.15, 11.782], [0.684, 6.24, 7.952], [6.818, 10.364, 11.708], [0.181, 1.954, 5.73], [3.672, 9.9, 8.034], [0.098, 7.559, 10.094], [10.15, 7.222, 5.754], [4.334, 3.855, 9.671], [7.643, 7.976, 5.831], [10.343, 6.154, 9.342], [6.54, 6.491, 7.63], [8.519, 3.264, 5.462], [4.531, 10.463, 10.331], [1.199, 8.825, 12.167], [5.299, 6.483, 8.641], [2.772, 0.63, 7.432], [3.223, 4.678, 14.782], [8.373, 10.23, 11.475], [7.267, 3.893, 7.684], [9.726, 9.904, 8.903], [2.343, 5.707, 13.824], [4.418, 3.445, 8.133], [9.18, 8.419, 6.258], [9.658, 9.838, 5.582], [4.358, 3.107, 6.563], [4.987, 6.878, 5.551], [2.139, 1.494, 8.66], [10.261, 5.106, 12.093], [1.559, 10.446, 6.59], [4.857, 8.8, 12.581], [0.732, 6.16, 6.322], [6.57, 6.749, 6.041], [5.147, 7.975, 9.348], [3.713, 6.039, 6.214], [9.44, 8.628, 7.877], [3.912, 6.239, 7.818], [4.962, 2.654, 10.59], [4.022, 9.189, 9.456], [3.238, 6.277, 12.638], [8.556, 4.02, 8.639], [9.779, 0.637, 7.826], [4.771, 1.002, 12.714], [1.826, 6.948, 14.823], [2.232, 6.563, 5.821], [0.381, 2.424, 10.358], [5.17, 5.296, 9.809], [9.683, 7.637, 14.454], [8.406, 3.093, 9.961], [8.66, 7.574, 13.182], [7.074, 5.351, 5.391], [8.817, 5.601, 8.962], [9.53, 3.668, 12.279], [9.993, 3.36, 6.153], [0.286, 5.143, 10.546], [2.652, 1.548, 11.247], [3.708, 4.437, 5.866], [0.59, 9.951, 9.764], [3.584, 1.677, 6.474], [0.981, 5.135, 13.135], [7.146, 3.866, 6.059], [2.719, 3.794, 9.96], [2.705, 8.452, 10.038], [8.482, 9.931, 9.899], [1.194, 8.668, 10.588], [5.812, 2.971, 5.829], [6.34, 3.677, 18.616], [0.613, 6.819, 23.309], [7.616, 6.818, 23.302], [4.116, 0.2, 21.831], [5.865, 2.864, 22.932], [7.616, 0.202, 21.833], [5.865, 4.335, 21.539], [9.368, 6.863, 21.346], [9.365, 2.864, 22.938], [4.117, 0.527, 19.743], [7.319, 3.392, 16.846], [3.789, 2.659, 18.419], [1.79, 0.924, 15.788], [5.867, 6.862, 21.346], [9.366, 4.335, 21.548], [5.841, 5.912, 18.588], [3.577, 1.703, 15.561], [7.879, 9.364, 16.234], [2.34, 6.55, 19.162], [7.616, 5.45, 21.829], [7.612, 4.012, 23.359], [6.323, 7.702, 17.612], [0.616, 5.452, 21.834], [0.312, 4.248, 17.765], [4.182, 5.769, 19.707], [4.847, 9.572, 16.144], [5.476, 1.035, 15.628], [2.31, 1.46, 19.208], [0.115, 0.335, 14.752], [7.763, 5.889, 19.566], [2.362, 1.615, 21.349], [2.364, 9.588, 21.548], [0.332, 9.33, 18.234], [0.578, 0.278, 19.746], [0.741, 7.866, 19.45], [0.614, 0.202, 21.834], [5.867, 1.612, 21.349], [6.297, 8.339, 15.562], [2.362, 6.866, 21.351], [0.186, 4.919, 15.74], [4.116, 5.45, 21.83], [0.434, 5.434, 19.665], [4.117, 6.817, 23.304], [2.178, 5.087, 17.723], [9.364, 9.586, 21.543], [4.116, 4.009, 23.357], [6.154, 0.995, 17.522], [5.866, 9.584, 21.542], [5.624, 1.825, 19.259], [0.765, 2.772, 19.171], [9.432, 0.353, 17.632], [0.615, 1.569, 23.309], [7.533, 1.876, 15.49], [3.365, 3.697, 16.686], [2.365, 2.864, 22.934], [6.366, 10.214, 14.272], [7.614, 9.26, 23.359], [0.612, 9.262, 23.36], [8.939, 8.503, 18.818], [4.704, 5.305, 17.081], [5.469, 5.095, 15.011], [2.364, 8.114, 22.936], [4.116, 9.259, 23.358], [0.616, 4.012, 23.362], [1.467, 2.79, 16.627], [7.616, 1.569, 23.308], [9.052, 3.143, 17.825], [4.115, 1.567, 23.303], [2.366, 4.336, 21.545], [9.365, 1.615, 21.352], [5.866, 8.112, 22.932], [9.364, 8.113, 22.932], [2.476, 9.715, 14.903], [8.875, 0.464, 15.692], [0.674, 8.391, 16.496], [9.808, 6.216, 17.576], [7.242, 5.151, 16.031], [3.05, 7.848, 17.944], [5.399, 3.19, 15.861], [8.933, 9.012, 12.413], [3.207, 8.212, 16.043], [1.92, 0.176, 17.612], [7.154, 7.543, 13.736], [9.507, 1.661, 19.249], [4.798, 7.062, 14.957], [7.498, 0.627, 19.651], [0.865, 8.984, 14.058], [5.838, 5.135, 13.152], [9.153, 6.295, 12.315], [7.428, 9.591, 18.193], [5.065, 6.844, 12.599], [0.034, 6.65, 15.858], [9.429, 6.77, 19.356]]}, "run_times": ["melt and quench of 2 cells with the learned potential PET-MAD, 64 runs (165 atoms): 2,443 to 5,454 s each on 4 vCPUs (AMD EPYC, Intel Xeon).", "r²SCAN relaxation, 128 runs (165 atoms): 82 to 1,142 s each on 16 vCPUs (AMD EPYC, Intel Xeon).", "HSE06 single point, 4 runs (165 atoms): 401 to 666 s each on 16 vCPUs (AMD EPYC)."]}